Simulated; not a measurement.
{"formula": "Ca6GaN5", "space_group": "P6_3/mcm", "property": "effective masses", "method": {"name": "r²SCAN without spin–orbit coupling or phonons, as the bare bands' conductivity masses, averaged over each edge's carriers at 300 K", "program": "The DFT code and BoltzTraP2 26.3.1"}, "notes": ["A carrier's mass is the harmonic mean over directions.", "The distance to the next band is the least at one k-point, among the states within 0.1 eV of the edge."], "caution": "Some of these results are doubtful; see the notes after them.", "structure": {"cell": {"a": 6.287, "c": 12.13}, "sites": [["Ca", "12k", 0.4099, 0, 0.1228], ["Ga", "2a", 0, 0, 0.25], ["N", "4d", "1/3", "2/3", 0], ["N", "6g", 0.7037, 0, 0.25]], "relaxed_in": "r²SCAN", "starting_structure": "a calculated one from the Materials Project"}, "values": {"electron_mass_mₑ": 0.4, "electron_masses_by_direction_mₑ": {"in the ab plane": 0.44, "along c": 0.34}, "electron_density_of_states_mass_mₑ": 0.39, "effective_density_of_conduction_states_at_300_K_per_cm3": 6.1e+18, "conduction_bottom_at": "Γ", "distance_to_the_next_conduction_band_eV": 1.13, "hole_mass_mₑ": 4.4, "hole_masses_by_direction_mₑ": {"in the ab plane": 3.6, "along c": 8.7}, "hole_density_of_states_mass_mₑ": 5.7, "effective_density_of_valence_states_at_300_K_per_cm3": 3.4e+20, "valence_top_at": "K", "distance_to_the_next_valence_band_eV": 0.0}, "ground_state": {"method": "r²SCAN", "program": "dft", "energy_above_hull_meV_per_atom": 0, "magnetic_order": "none"}, "notes_on_the_results": {"notes": ["The remaining notes are on the crystal's structure and ground state.", "At its size, the gap in r²SCAN is typically 20 to 40% too narrow, by our tests, and can be under half the real one."], "on_the_method": {"known_error": "We have no test on bands as narrow as its holes', whose masses depend strongly on the functional, and whose real carriers often hop as small polarons, while in our tests the electrons' masses of 12 semiconductors were 8% off HSE06's."}}, "run_times": {"this_property": ["r²SCAN single point with band energies, 5 runs (24 atoms, 32 k-points): from 6 s (bands at 35 k-points) to 30 s (bands at 320 k-points) on 16 vCPUs, summing to 85 s.", "BoltzTraP2, band interpolation and Boltzmann transport (24 atoms, 12 bands, 139 irreducible k-points): 4 s on 4 vCPUs (AMD EPYC).", "Together these used 23 vCPU-minutes."]}}